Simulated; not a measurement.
{"formula": "ScZn3P3", "space_group": "P6_3/mmc", "property": "band gap under pressure", "method": {"name": "r²SCAN, from cells of slightly less and more volume with the shape and atoms relaxed, at 0 K", "program": "dft", "known_error": "In our tests of r²SCAN on nine mostly stiff crystals without moments, the gap's dE/d ln V was on average 1.0 eV from the measured one and its dE/dP 7 meV per GPa, though a soft crystal's error per GPa can be many times that."}, "caution": "The crystal's structure or ground state is in some doubt; see the notes after the results.", "values": {"gap_slope_with_pressure_meV_per_GPa": -16.4, "gap_slope_with_log_volume_eV": 1.41, "least_direct_gap_slope_with_log_volume_eV": 1.28, "hydrostatic_bulk_modulus_GPa": 86.0}, "structure": {"cell": {"a": 3.906, "c": 19.37}, "sites": [["Sc", "2a", 0, 0, 0], ["Zn", "2c", "1/3", "2/3", 0.25], ["Zn", "4f", "1/3", "2/3", 0.6263], ["P", "2d", "1/3", "2/3", 0.75], ["P", "4f", "1/3", "2/3", 0.079]], "relaxed_in": "r²SCAN", "starting_structure": "a guess, made by putting other elements into another crystal's structure, and relaxing or resizing it with learned potentials"}, "ground_state": {"method": "r²SCAN", "program": "dft", "energy_above_hull_meV_per_atom": 16, "band_gap_eV": 0.32, "magnetic_order": "none"}, "notes_on_the_results": {"notes": ["With 1% less and more volume (steps of 0.01 in ln V), and the shape and atoms relaxed, the pressure changes by +0.88 and −0.84 GPa, which is a bulk modulus of 86.0 GPa. Each 1% of volume changes a by 0.28% and c by 0.44%.", "The r²SCAN gap changes by −14 meV when squeezed and by +14 meV when stretched, so dE/d ln V is 1.41 eV and dE/dP is −16.4 meV per GPa.", "The least direct gap changes by −13 meV when squeezed and by +12 meV when stretched, so its dE/d ln V is 1.28 eV and its dE/dP is −14.9 meV per GPa.", "The remaining notes are on the crystal's structure and ground state.", "In r²SCAN, a gap as narrow as this crystal's is often half the real one, or less."]}, "run_times": {"this_property": ["r²SCAN relaxation in a fixed cell, 5 runs (14 atoms, 200 k-points): from 7 s (1 step) to 14 s (3 steps) on 16 vCPUs (AMD EPYC), summing to 49 s.", "r²SCAN single point with band energies, 3 runs (14 atoms, 128 k-points, bands at 24 k-points): 10 to 11 s each on 4 vCPUs (AMD EPYC), summing to 32 s.", "Together these used 15 vCPU-minutes."]}}